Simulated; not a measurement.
{"formula": "Y2Co7", "space_group": "R-3m", "property": "surface energy and work function", "of": {"face": "(1 0 -1 1)", "terminations": ["Co, with Y at 0.22 Å beneath it as cut", "Y, with Co at 0.29 Å beneath it as cut"]}, "method": {"name": "r²SCAN on a slab", "program": "dft", "known_error": "In our r²SCAN tests on four faces of Fe and Ni, work functions were 0.25 to 1.0 eV too low, and Fe's mean surface energy matched measurement; other magnets' are untested."}, "notes": ["Those differ slightly, which adds to the error of any difference between the runs, and can by itself fail a check.", "The slab was started in the crystal's magnetic order, and no other was tried at the face.", "The surface stress is rough: in our test on one face of a metal, it went from 0.8 to 1.9 N/m with the mesh and the thickness.", "The moments are sizes, for each element's outermost atoms, however deep those lie. Each is within a sphere whose radius is about 0.4 of its atom's shortest bond, so a change in that bond at the face changes the value by that alone.", "The slab's two sides differ, so its energy and stress are their means, and any pair of numbers is in the order of the terminations.", "The slab is bare and stoichiometric. A learned potential (PET-OMat) chose its cut and starting positions, from which r²SCAN relaxed it, with its middle held. A reconstruction may have been missed, and no other thickness was tried.", "The remaining notes are on the crystal's structure and ground state.", "r²SCAN puts the magnetic metals Cr, Fe and Co too low in energy beside many of their compounds, so one that has been made can seem unstable, most of all where that element is among its competing phases.", "r²SCAN can give a metal moments that are too large, or that the real one lacks, and can choose the wrong order."], "structure": {"cell": {"a": 5.018, "c": 35.619}, "sites": [["Y", "6c", 0, 0, 0.3504], ["Y", "6c", 0, 0, 0.4481], ["Co", "3a", 0, 0, 0], ["Co", "6c", 0, 0, 0.1145], ["Co", "6c", 0, 0, 0.2234], ["Co", "9d", 0.5, 0, 0.5], ["Co", "18h", 0.1615, 0.8385, 0.9416]], "relaxed_in": "r²SCAN", "starting_structure": "a calculated one from the Materials Project", "slab": {"atoms": 54, "thickness_A": 12.9, "surface_cell": {"a": 5.02, "b": 12.22, "gamma": 101.8}}}, "values": {"mean_surface_energy_J_per_m2": 1.71, "work_function_eV": [3.18, 2.95], "mean_tensile_surface_stress_averaged_over_directions_N_per_m": 2.3, "outer_atoms_move_out_from_slab_middle_A": [{"Co": -0.3}, {"Y": -0.23}], "moment_within_spheres_of_topmost_atoms_μB": [{"Co": 2.02, "Y": 0.19}, {"Co": 1.87, "Y": 0.21}], "their_moment_within_spheres_in_the_crystal_μB": [{"Co": 1.85, "Y": 0.26}, {"Co": 1.7, "Y": 0.26}]}, "ground_state": {"method": "r²SCAN", "program": "dft", "energy_above_hull_meV_per_atom": 35, "magnetic_order": "ferromagnetic"}, "notes_on_the_results": {"notes": ["The cut breaks 40.0 Y–Co (2.90 to 3.21 Å), 20.0 Co–Co (2.36 to 2.90 Å) and 5.0 Y–Y (3.14 to 3.70 Å) bonds per nm², for the two new faces together.", "Another cut of this face gives 1.71 J/m², as the mean of its two sides."]}, "run_times": {"this_property": ["The learned potential PET-OMat, first guess at the structure, which DFT may not use (18 atoms): 10 s on 4 vCPUs (Intel Xeon).", "The learned potential PET-OMat, screening and relaxations of candidate slabs, 3 runs (at most 96 atoms): from 50 s (1 face) to 5.0 min (13 faces) on 16 vCPUs (AMD EPYC), summing to 7.1 min.", "r²SCAN relaxation in a fixed cell (18 atoms, 64 k-points, spin-polarised, cell with vacuum, 5 steps): 2.2 min on 16 vCPUs (AMD EPYC).", "r²SCAN single point (18 atoms, 121 k-points, spin-polarised, cell with vacuum): 80 s on 16 vCPUs (AMD EPYC).", "r²SCAN single point, 5 runs (spin-polarised): from 97 s (18 atoms, 726 k-points) to 14 min (18 atoms, 880 k-points) on 16 vCPUs, summing to 30 min.", "r²SCAN single point (54 atoms, 55 k-points, spin-polarised, cell with vacuum): 5.5 min on 32 vCPUs (AMD EPYC).", "r²SCAN single point (54 atoms, 55 k-points, spin-polarised, cell with vacuum): 14 s on one H100 GPU.", "r²SCAN relaxation in a fixed cell, 2 runs (spin-polarised, cell with vacuum): 12 min (36 atoms, 40 k-points, 16 steps) and 18 min (54 atoms, 24 k-points, 6 steps) on 16 vCPUs.", "r²SCAN relaxation in a fixed cell (54 atoms, 24 k-points, spin-polarised, cell with vacuum, 7 steps): 16 s on one H100 GPU.", "r²SCAN relaxation in a fixed cell (54 atoms, 24 k-points, spin-polarised, cell with vacuum, 11 steps): 33 min on 16 vCPUs (AMD EPYC).", "r²SCAN single point (54 atoms, 55 k-points, spin-polarised, cell with vacuum): 15 min on 16 vCPUs (AMD EPYC).", "Together these used 35 vCPU-hours and 30 s of an H100.", "These runs were for 5 cuts of its faces together."]}}